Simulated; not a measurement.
{"formula": "LiFe(AsO4)(OH)", "space_group": "P-1", "property": "magnetic ground state among collinear orders", "method": {"name": "r²SCAN+U (U = 2.5 eV on Fe)", "program": "dft", "known_error": "On oxides and halides with a U in our tests, it told rightly whether a magnet has a net moment or is an antiferromagnet in 158 of 184, missed measured ordered moments by 0.3 μB on average, and gave an order to 10 of 11 that really have none. Its competing phases and elements may have used one too. Put on one zero, their energies agreed within 0.13 meV per atom in nine of ten, but about one magnetic run in fifty ended in another state."}, "notes": ["The moments are spins alone, and a site's is that within a sphere whose radius is about 0.4 of its atom's shortest bond.", "A label such as Fe1 counts that element's sites, in the structure's order.", "In our tests on oxides, the gap in r²SCAN with a U missed measured ones by 0.5 eV on average, and was about as often too wide as too narrow."], "caution": "Some of these results are doubtful; see the notes after them.", "structure": {"cell": {"a": 5.272, "b": 5.504, "c": 7.42, "alpha": 110.63, "beta": 105.22, "gamma": 98.15}, "sites": [["Li", "2i", 0.0682, 0.4422, 0.8199], ["Fe", "1a", 0, 0, 0], ["Fe", "1h", 0.5, 0.5, 0.5], ["H", "2i", 0.0084, 0.2757, 0.3527], ["As", "2i", 0.4501, 0.1346, 0.7672], ["O", "2i", 0.1242, 0.3153, 0.2781], ["O", "2i", 0.2084, 0.7647, 0.1124], ["O", "2i", 0.3023, 0.1752, 0.9477], ["O", "2i", 0.3383, 0.8164, 0.589], ["O", "2i", 0.3399, 0.3489, 0.6674]], "relaxed_in": "r²SCAN+U (U = 2.5 eV on Fe)", "starting_structure": "a measured one from the Crystallography Open Database"}, "values": {"magnetic_order": "antiferromagnetic", "kind_of_order_is_decided_in_this_method": true, "net_moment_μB_per_formula_unit": 0.0, "site_moments_μB": {"Fe1": [3.99, -3.99], "Fe2": [4.06, -4.06], "O2": [0.06, -0.06], "O3": [0.08, -0.08], "O4": [0.07, -0.07], "O5": [0.07, -0.07]}, "list_of_orders": [{"order": "the ground state's order (spins opposed in all of the Fe1–Fe2 pairs at 3.73 Å, all of the Fe1–Fe1 pairs at 5.27 Å and all at 5.51 Å)", "energy_meV_per_magnetic_atom": -47}, {"order": "spins opposed in all of the Fe1–Fe2 pairs at 3.73 Å, none of the Fe1–Fe1 pairs at 5.27 Å and none at 5.51 Å", "energy_meV_per_magnetic_atom": -45}, {"order": "spins opposed in all of the Fe1–Fe2 pairs at 3.73 Å, none of the Fe1–Fe1 pairs at 5.27 Å and all at 5.51 Å", "energy_meV_per_magnetic_atom": -42}, {"order": "parallel spins", "energy_meV_per_magnetic_atom": 0}]}, "ground_state": {"method": "r²SCAN+U", "program": "dft", "energy_above_hull_meV_per_atom": 0}, "notes_on_the_results": {"notes": ["By their coarse meshes of k-points, the list's energies can be several meV off.", "Spins are opposed in all of the Fe1–Fe2 pairs at 3.73 Å and in all of the Fe1–Fe1 pairs at 5.27 Å. The spins form alternating (110) layers, 3.1 Å apart.", "This is the lowest state found from 13 collinear starts. The list's distances and energies, per Fe, are from rougher runs with fewer k-points, on the structure relaxed from parallel spins. With the two compared states relaxed and with the full k-points, this state lies 48 meV per Fe below parallel spins. The list leaves out further states, from −39 up."]}}